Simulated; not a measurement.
{"property": "adsorption energy", "adsorbate": "NiCp2", "adsorbate_name": "bis(cyclopentadienyl)nickel", "adsorbate_formula": "C10H10Ni", "surface": "Ru(0001), with a full layer of H in fcc hollows", "series": ["Adsorption of the compounds MCp2 on Ru(0001), with a full layer of H in fcc hollows, changing the central atom M", "Adsorption of NiCp2 on Ru(0001), changing how the surface is ended"], "definition": "The energy of the slab with one adsorbate, less those of the relaxed clean slab and the free adsorbate, so that a negative one means binding. It has no zero-point, thermal or spin–orbit term.", "method": "Plane-wave PAW DFT, with a dipole correction and Gaussian smearing of 0.2 eV, extrapolated to none. r²SCAN+rVV10 relaxed the slabs at a cutoff of 570 eV with a shifted 2×2 mesh, and their energies are single points with a shifted 3×3 mesh. rev-vdW-DF2 and vdW-DF2 each relaxed the lowest structure and its references again, with no search of its own (so a looser form may be lower in it) and with the slab scaled to its own lattice, at 510 eV (570 for vdW-DF2). The free adsorbate is in a box, at Γ with 0.01 eV of smearing, relaxed from a conformer that the learned potential OrbMol chose. The DFT code's cutoffs are the middle of a smooth edge, and its single points have its search for lower electronic states. Its runs with the adsorbate are spin-polarised, with a free moment.", "slab": "The slab was cut from the bulk crystal, with 4 atomic layers. The lowest 2 are held at the bulk's places. Its cell has 64 Ru and 16 H, and one adsorbate on one side, which is 0.99 per nm².", "search": "The learned potential PET-MAD with D3 and another learned potential proposed poses from 240 starts and 48 further moves. DFT took a few steps in 14 trials, and went on to relax 5. The search was for the whole molecule, and didn't look for its reactions, whose products may lie much lower. A further search with PET-MAD, from 80 more starts, let the molecule's ligands slip on its metal, and DFT's trials include its best whole poses. Starts were put in contact, so a barrier may lie between the gas and a structure here.", "known_errors": "This sort of face wasn't checked against measurements. On others r²SCAN+rVV10 mostly bound small adsorbates too strongly, with mean errors of 23% for atoms, radicals and CO on bare metals, 31% for other molecules there and 41% on bare conducting compounds. Against the RPA on its own structures, on Cu, Ru, Mo and TiN, r²SCAN+rVV10 bound molecules more strongly by 0.42 eV on average (44%, in 38 cases), and atoms and radicals by 0.45 eV (12%, in 17). rev-vdW-DF2 did so by 21% and 13%. In 70 random cases, two searches that were at least as thorough as this one differed by over 0.05 eV in five (by up to 1.2 eV, or about 50%), and in a sixth only one of them found a minimum with the molecule whole. So a lower structure is missed in a few per cent or more. In 25 cases, 1.3 to 2 times the area moved the energy by 0.02 eV on average (1%), and 0.19 at most. On ten metallic faces two more held layers moved CO's and O's energies by 0.06 eV on average (2%), and by 0.13 at most.", "adsorption_energy_eV": {"r²SCAN+rVV10": -0.75, "rev-vdW-DF2": -0.71, "vdW-DF2": -0.59}, "agreement": "The 3 functionals agree on the sign. They span 0.16 eV, or 21% of r²SCAN+rVV10's value.", "log10_of_the_desorption_rate_per_s": {"about": "Only an estimate, which takes the binding energy for the barrier. Its prefactor of 1e16 per second is assumed, and could be off by two or three powers of ten. Each 0.1 eV of error in the energy is about another, and r²SCAN+rVV10 mostly binds too strongly, so the true rate is probably higher, and may lie outside the range. A reaction may come first.", "150 °C": {"r²SCAN+rVV10": 7, "range_over_the_functionals": [7, 9]}, "300 °C": {"r²SCAN+rVV10": 9, "range_over_the_functionals": [9, 11]}}, "in_r²SCAN+rVV10": {"geometry": {"about": "A bond here is a distance within 0.4 Å of the sum of two covalent radii, or 0.3 Å with H.", "binding": "No atom of it is within bonding distance of the surface, and it has no ordinary hydrogen bond.", "pair_that_comes_nearest_to_a_bond_ang": {"adsorbate C to surface Ru": 3.53}, "height_of_its_lowest_C_over_the_outermost_Ru_ang": 3.52, "its_most_changed_bonds_free_and_adsorbed_ang": {"Ni–C": [[2.168, 2.145], [2.168, 2.145], [2.168, 2.147], [2.168, 2.148]]}, "largest_move_in_the_slab_but_for_H_ang": {"Ru": 0.0}, "shortest_distance_to_its_periodic_images_ang": 6.45}, "parts_of_the_energy_eV": {"straining_the_slab": 0.0, "straining_the_adsorbate": 0.01, "between_its_periodic_images_without_the_slab": 0.0, "joining_the_two_in_those_shapes": -0.76}, "rVV10's_term_within_the_whole_eV": -0.49, "bader_charges_e": {"net_on_the_adsorbate's_atoms": 0.21}, "dipole_of_the_free_adsorbate_debye": 0.0, "work_function_clean_and_covered_eV": [5.08, 3.9], "d_band_centre_of_the_clean_site_from_the_fermi_level_eV": {"Ru": -1.82}, "moments_muB": {"free_adsorbate": 2.0, "clean_slab": 0.0, "slab_with_the_adsorbate": 1.66, "of_which_on_the_adsorbate_by_hirshfeld": 1.67}, "other_relaxed_structures": [{"binding": "No atom of it is within bonding distance of the surface, and it has no ordinary hydrogen bond.", "energy_from_the_same_zero_eV": -0.71}, {"binding": "It has become C10H11Ni (with H from the slab, with no bond to the surface). Within the slab 3 Ru–H bonds opened.", "moment_muB": 0.51, "energy_from_the_same_zero_eV": -0.31}], "structure": {"about": "In Å, from the slab's nearest atom, with z along the outward normal.", "cell_ang": [[10.788, 0.0, 0.0], [-5.394, 9.343, 0.0], [0.0, 0.0, 28.0]], "adsorbate": ["Ni 1.46 -2.58 4.31", "C 2.58 -2.96 2.52", "C 1.38 -3.73 2.49", "C 0.28 -2.83 2.54", "C 0.79 -1.50 2.57", "C 2.21 -1.58 2.56", "H 3.58 -3.35 2.50", "H 1.32 -4.80 2.47", "H -0.76 -3.10 2.53", "H 0.21 -0.60 2.61", "H 2.90 -0.75 2.58", "C 0.69 -1.72 6.12", "C 2.11 -1.61 6.12", "C 2.65 -2.93 6.06", "C 1.56 -3.84 6.04", "C 0.36 -3.09 6.08", "H 0.00 -0.89 6.14", "H 2.68 -0.69 6.12", "H 3.70 -3.18 6.03", "H 1.64 -4.92 5.98", "H -0.64 -3.50 6.05"], "nearest_atoms_of_the_slab": ["H 0.00 0.00 0.00", "H 2.70 0.00 0.00", "H -1.36 -2.35 0.00", "H 4.06 -2.35 0.00", "H 1.35 -2.34 -0.02", "H -0.01 -4.69 0.00", "H 2.71 -4.69 0.00", "H 1.35 -7.01 0.01", "H 5.39 -4.68 0.01", "Ru 1.35 -3.90 -1.03", "H -2.70 -4.68 0.01", "Ru 4.05 -3.90 -1.03", "Ru 2.70 -1.57 -1.03", "H 5.39 -0.01 0.01", "Ru 0.00 -1.57 -1.03", "Ru -1.35 -3.90 -1.03"]}}, "as_the_other_functionals_relaxed_it": {"rev-vdW-DF2": {"lattice_longer_by_percent": 0.5, "distance_from_its_C_to_Ru_ang": 3.54}, "vdW-DF2": {"lattice_longer_by_percent": 3.6, "distance_from_its_C_to_Ru_ang": 3.82}}, "orbital_levels_from_the_vacuum_eV": {"about": "An empty level within 1.2 eV of the vacuum is left out.", "r²SCAN+rVV10": {"free_adsorbate": {"highest_filled": -4.05, "lowest_empty": -2.15}}}, "runs_below": "They are those on the slab with its adsorbate, and any that ran out of memory. The references' had like inputs, and are left out with their warnings. The first steps were stopped after six on purpose, which the DFT code can call a failure.", "run_times": ["relaxations with a learned potential, and not DFT (101 atoms): 36 s on one shared H100.", "search for poses with the learned potential PET-MAD-S 1.6.0 and D3, 2 runs (101 atoms): 986 to 1,366 s each on 16 vCPUs (AMD EPYC, Intel Xeon).", "r²SCAN+rVV10 first steps from several poses in the DFT code, 4 runs (101 atoms): 937 to 4,238 s each on 8 vCPUs (AMD EPYC, Intel Xeon).", "run in the DFT code that needed more memory, 2 runs: 599 to 2,009 s each on 8 vCPUs (Intel Xeon).", "r²SCAN+rVV10 relaxation (101 atoms): 515 s on 16 vCPUs (AMD EPYC).", "r²SCAN+rVV10 relaxation, 4 runs (101 atoms): 300 to 2,139 s each on 8 vCPUs (AMD EPYC, Intel Xeon).", "r²SCAN+rVV10 single point, 4 runs (101 atoms): 524 to 1,844 s each on 16 vCPUs (AMD EPYC, Intel Xeon).", "rev-vdW-DF2 relaxation (101 atoms): 2,168 s on 8 vCPUs (Intel Xeon).", "rev-vdW-DF2 single point (101 atoms): 168 s on 16 vCPUs (AMD EPYC).", "vdW-DF2 relaxation (101 atoms): 832 s on 16 vCPUs (AMD EPYC).", "vdW-DF2 single point (101 atoms): 339 s on 16 vCPUs (AMD EPYC)."]}